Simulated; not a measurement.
{"formula": "Ag3CuF8", "space_group": "C222", "property": "lattice thermal conductivity", "of": {"temperature_K": 600}, "method": {"name": "the phonons' Boltzmann equation by relaxation times, with three-phonon and isotope scattering but none by electrons or spins, and wave-like tunnelling between branches, on forces from r²SCAN", "program": "The DFT code and phono3py 4.13, with our own scripts for the force constants", "known_error": "In our tests near 300 K, some in PBEsol, crystals that were too anharmonic for this method or had imaginary modes came out at 0.3 to 4 times the measured value."}, "notes": ["Ag and Cu are ordered here on sites with like surroundings, over which a real sample may mix them at random. The conductivity is the ordered model's. Scattering by disorder is left out, so the disordered alloy's may be several times lower, above all where it mixes unlike masses.", "An element's sites are numbered in the order in which the structure lists them.", "The supercells' electrons are smeared by 0.2 eV, which weakens any anomaly that comes from the Fermi surface.", "Wavevectors q are in the reciprocal axes of the conventional cell. After ≡ comes the shortest equivalent one.", "The remaining notes are on the crystal's structure and ground state.", "Without a U, r²SCAN can turn an insulating oxide or halide with moments into a metal.", "r²SCAN can give a metal moments that are too large, or that the real one lacks, and can choose the wrong order."], "caution": "Some of these results are doubtful; see the notes after them.", "values": {"conductivity_W_per_m_K": null}, "structure": {"cell": {"a": 5.535, "b": 11.274, "c": 6.088}, "sites": [["Ag", "2a", 0, 0, 0], ["Ag", "4k", 0.25, 0.25, 0.7459], ["Cu", "2d", 0, 0, 0.5], ["F", "4g", 0, 0.2208, 0], ["F", "4h", 0, 0.1889, 0.5], ["F", "8l", 0.235, 0.0093, 0.7276]], "relaxed_in": "r²SCAN", "starting_structure": "a calculated one from the Alexandria database"}, "ground_state": {"method": "r²SCAN", "program": "dft", "energy_above_hull_meV_per_atom": 90, "magnetic_order": "antiferromagnetic"}, "notes_on_the_results": {"notes": ["The conductivity isn't settled, since the fitted force constants give imaginary phonons, among them one of 7i cm⁻¹ at the zone-boundary point q = (1, 0, 0) ≡ (0, 1, 0) (in the Brillouin zone of C222), moving the atoms mostly along a, with 72% of its kinetic energy on Ag (72% on Ag2) and 28% on F (13% on F1), which may be the fit's error or a real instability.", "With the imaginary modes simply left out, phono3py gives 1.2 W/(m K) at 600 K, as a mean over directions, with principal values from 0.52 to 2.1. That is by relaxation times and tunnelling, and without four-phonon scattering. It may be far off, and counts as no value. In our test in DFT, five real crystals with modes of up to 110i cm⁻¹ came out at 0.3 to 1.9 times their measured conductivities.", "The forces are those of the antiferromagnetic state that was calculated, at 0 K. Its spins then have less symmetry than the crystal, so the fit averages the force constants over their domains, and misses the harmonic forces by 3.5%. Heat that the spins carry is left out, and so is their scattering of phonons. That scattering would lower the lattice's part, above all where the spins are disordered. In r²SCAN the crystal has no gap, or one of under 0.1 eV. Heat that electrons carry, which is most of a good metal's, is left out, and so is their scattering of phonons. In our test, InAs, InSb and black phosphorus, whose calculated gaps are under 0.1 eV, came within 13% of their measured conductivities. Cu, TiC and θ-TaN came within 15% of the lattice's part in published calculations that have that scattering, but W was 4 times as high. Al was about 2 to 3.5 times as high as published even without it. TiN, HfN, TaC and NbC, which were checked for their high values, were 4 to 9 times as high as published lattice parts.", "Its harmonic spectrum, by frozen waves, leaves it unsettled whether any mode is imaginary. The lowest came out at 10i cm⁻¹ at the zone-boundary point q = (1, 0, 0) ≡ (0, 1, 0).", "The remaining notes are on the crystal's structure and ground state.", "The crystal lies 90 meV per atom above another structure of this formula, one built by analogy with a form of CeAg₃F₈, in space group R-3m.", "In its magnetic order, a distortion strains the crystal by up to 0.8% and shifts atoms by up to 0.03 Å, which is averaged out in the structure that is given."]}, "run_times": {"this_property": ["Drawing of randomly displaced supercells: 2 s on 4 vCPUs (AMD EPYC).", "r²SCAN single point, 62 runs (spin-polarised): from 43 s (72 atoms, 16 k-points) to 17 min (120 atoms, 36 k-points) on 16 vCPUs, summing to 4.6 h.", "phono3py, harmonic phonons, after a fit of force constants to given forces (12 atoms, 810 q-points): 55 s on 16 vCPUs (AMD EPYC).", "phono3py, phonon Boltzmann transport by relaxation times with three-phonon scattering, after a fit of force constants to given forces (12 atoms, 810 q-points): 2.8 min on 16 vCPUs (AMD EPYC).", "Together these used 75 vCPU-hours."]}}